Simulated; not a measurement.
{"formula": "Mg3CdTe4", "space_group": "P-43m", "property": "a dopant's or impurity's charge states, levels and formation energy", "of": {"defect": "interstitial Ar"}, "series": ["Guests between the atoms in Mg3CdTe4 (P-43m)", "Ar between the atoms in different crystals"], "results": {"r²SCAN+rVV10": {"method": {"name": "r²SCAN+rVV10 supercell at one k-point, searched from several starting structures in PBEsol, corrected for its size, and set against HSE06's band edges, with the energies of the states that are stable or nearly so from a larger supercell of 96 atoms", "program": "VASP 6.6.1 for the supercells and the alignment of the band edges, and our DFT code for the host's permittivities, gap in HSE06 and competing phases, with our own scripts for the search, the relaxations and the size correction", "known_error": "As it's run here, against 10 measured levels of interstitials (all in Si or Ge), this method was 0.08 eV off on average, or 7% of the gap (18% at worst), where guessing mid-gap is 27% off. Any that it didn't find in the gap (2) count as at its edge. That passed our mark. The tests of the method as it's run here weren't blind: the calculation, and our rules for which values count, were refined after results on those cases had been seen, though nothing was fitted to them. Formation energies were checked only for 8 interstitial 3d metals in Si, and were 0.43 eV (16%) from measured ones on average, and mostly too low.", "formation_energies": "They are VASP's, all lowered by 0.03 eV, which is our DFT code's difference from it on single points at a charge of 0, each with its own elements. That is because VASP's PAW files here are lighter."}, "values": {"host_band_gap_in_HSE06_eV": 2.75, "stable_charges": [0], "transition_levels": [], "formation_energy_with_fermi_level_at_valence_band_top_eV": {"0": 1.68, "-1": 4.92, "-2": 7.81}, "formation_energy_with_fermi_level_in_mid_gap_eV": 1.68, "growth_for_these_energies": {"favours_the_defect": "most", "chemical_potentials_from_elements_at_0_K_eV": {"Ar": 0.0}, "in_equilibrium_with": ["elemental Ar"]}}, "bader_charges": {"method": "Bader's partition of r²SCAN+rVV10's density in our DFT code, on VASP's structures and spins, in units of e. They are usually much smaller than formal charges.", "by_the_cell's_charge": {"0": {"guest": -0.17, "nearest_neighbours": [{"element": "Mg", "count": 3, "mean_charge": 1.61, "in_the_perfect_crystal": 1.6}, {"element": "Cd", "count": 1, "mean_charge": 0.64, "in_the_perfect_crystal": 0.62}, {"element": "Te", "count": 6, "mean_charge": -1.34, "in_the_perfect_crystal": -1.36}]}}}, "second_code": {"method": "Our DFT code repeated the stable states in r²SCAN+rVV10 as single points on VASP's structures and spins, with its own PAW files and its own energies of the elements. It then searched each for a lower electronic state, with the spin free and the atoms held. The structures, the band edges, any change in a larger supercell and any hydrogen-like estimate are taken from the first calculation, so those aren't checked.", "formation_energy_from_the_elements_in_mid_gap": {"VASP_eV": 1.71, "dft_eV": 1.68, "difference_as_percent": -1.7}, "search_by_charge": {"0": "It found no state more than 0.05 eV lower."}}}, "HSE06": {"method": {"name": "HSE06 supercell at one k-point, with the atoms relaxed from where r²SCAN+rVV10 left them after a search in PBEsol, and corrected for its size, with r²SCAN+rVV10's changes of energy in a larger supercell of 96 atoms", "program": "Our DFT code, after the semilocal runs in VASP 6.6.1, with our own scripts for the search, the relaxations and the size correction", "known_error": "As it's run here, against 9 measured levels of interstitials (all in Si or Ge), this method was 0.13 eV off on average, or 12% of the gap (28% at worst), where guessing mid-gap is 26% off. Any that it didn't find in the gap (2) count as at its edge. That missed our pass mark, since it lacked over a fifth of the levels. It gave no value for 1 more. The tests of the method as it's run here weren't blind: the calculation, and our rules for which values count, were refined after results on those cases had been seen, though nothing was fitted to them."}, "values": {"host_band_gap_eV": 2.75, "stable_charges": [0], "transition_levels": []}}, "DD-RSH-CAM": {"method": {"name": "DD-RSH-CAM supercell at one k-point, with the atoms relaxed from where r²SCAN+rVV10 left them after a search in PBEsol, and corrected for its size, with r²SCAN+rVV10's changes of energy in a larger supercell of 96 atoms", "program": "Our DFT code, after the semilocal runs in VASP 6.6.1, with our own scripts for the search, the relaxations and the size correction", "known_error": "As it's run here, against 9 measured levels of interstitials (all in Si or Ge), this method was 0.23 eV off on average, or 20% of the gap (54% at worst), and mostly too high, where guessing mid-gap is 26% off. Any that it didn't find in the gap (2) count as at its edge. That missed our pass mark, since it lacked over a fifth of the levels. It gave no value for 1 more. The tests of the method as it's run here weren't blind: the calculation, and our rules for which values count, were refined after results on those cases had been seen, though nothing was fitted to them."}, "values": {"host_band_gap_eV": 3.35, "stable_charges": [0], "transition_levels": []}}}, "agreement": "The functionals r²SCAN+rVV10, HSE06 and DD-RSH-CAM agree that this defect stays neutral, with no donor or acceptor level. These results aren't independent: the hybrids start from r²SCAN+rVV10's structures and spins, or from each other's, and try no other charge, and r²SCAN+rVV10 takes HSE06's band edges.", "formation_energy_from_the_elements_in_mid_gap": {"about": "The guest comes from its element at 0 K, and any atom that it replaces returns to its own, so no compound limits their chemical potentials. The Fermi level is in the middle of HSE06's gap, and each method has its own lowest charge there. The elements have r²SCAN's structures and magnetic orders in each method, but for weak moments and moves worth under 0.05 eV, and any change that r²SCAN found in a larger supercell is added in each. Unless it's noted otherwise, the r²SCAN and rev-vdW-DF2 values are VASP's, shifted by our DFT code's difference from it on single points in r²SCAN. The HSE06 value comes from the same code and supercells as its levels, with no dispersion forces. The rev-vdW-DF2 value comes from single points in VASP on r²SCAN's structures and spins, at each charge within 0.5 eV of the lowest in r²SCAN. HSE06's and rev-vdW-DF2's formation energies haven't been checked against measurements.", "r²SCAN+rVV10": {"program": "VASP, shifted towards our DFT code", "charge": 0, "energy_eV": 1.68}, "HSE06": {"program": "our DFT code", "charge": 0, "energy_eV": 2.0, "by_charge_with_fermi_level_at_valence_band_top_eV": {"0": 2.0}}, "rev-vdW-DF2": {"program": "VASP, shifted towards our DFT code", "charge": 0, "energy_eV": 1.66}, "agreement": {"on_the_sign": "they agree", "spread_eV": 0.34, "spread_as_percent_of_the_mean_size": 19}}, "explaining_quantities": {"about": "These are for the first supercell, and the charges that came out stable, except those whose energy is only an estimate. Each functional relaxes from the last one's structure, and stops once it's predicted to gain under 8 meV more (16 in r²SCAN, after its first step), so distances may be a few hundredths of an Å off its own minimum, or still the last one's. One k-point can split bonds that should be equal, by as much as 6% for a soft centre in a narrow gap, and so a splitting of that size doesn't show a real distortion. A guest's move off its site may be false too. Orbitals are Kohn–Sham ones at the supercell's one k-point, which misses the band edges, and count from that functional's own valence-band top with no correction for the cell's charge, so they aren't transition levels. The nearest atoms needn't all be bonded.", "host_band_edges_on_r²SCAN+rVV10's_structure_with_the_mean_potentials_aligned": {"r²SCAN+rVV10": {"valence_band_top_eV": 0.0, "conduction_band_bottom_eV": 2.4}, "HSE06": {"valence_band_top_eV": -0.29, "conduction_band_bottom_eV": 2.46}}, "host_static_permittivity_in_r²SCAN_principal_values": [7.9, 7.9, 7.9], "r²SCAN+rVV10": {"moments_and_shares": "within VASP's atomic spheres", "by_charge": {"0": {"no_atom_moved_in_this_functional": true, "nearest_atoms_Å": {"Mg": [2.84, 2.85, 2.85], "Cd": [3.07], "Te": [3.29, 3.29, 3.3, 3.35, 3.35, 3.35]}, "largest_move_of_a_host_atom_Å": 0.21, "the_cell's_moment_μB": 0, "highest_filled_orbital": {"eV": -0.28, "percent_on_the_guest": 0}, "lowest_empty_orbital": {"eV": 3.12, "percent_on_the_guest": 0}}}}, "HSE06": {"moments_and_shares": "Hirshfeld's and Voronoi's, in our DFT code", "by_charge": {"0": {"no_atom_moved_in_this_functional": true, "nearest_atoms_Å": {"Mg": [2.84, 2.85, 2.85], "Cd": [3.07], "Te": [3.29, 3.29, 3.3, 3.35, 3.35, 3.35]}, "largest_move_of_a_host_atom_Å": 0.21, "the_cell's_moment_μB": 0, "highest_filled_orbital": {"eV": -0.29, "percent_on_the_guest": 0}, "lowest_empty_orbital": {"eV": 3.58, "percent_on_the_guest": 1}}}}, "DD-RSH-CAM": {"moments_and_shares": "Hirshfeld's and Voronoi's, in our DFT code", "by_charge": {"0": {"no_atom_moved_in_this_functional": true, "nearest_atoms_Å": {"Mg": [2.84, 2.85, 2.85], "Cd": [3.07], "Te": [3.29, 3.29, 3.29, 3.35, 3.35, 3.36]}, "largest_move_of_a_host_atom_Å": 0.21, "the_cell's_moment_μB": 0, "highest_filled_orbital": {"eV": -0.3, "percent_on_the_guest": 0}, "lowest_empty_orbital": {"eV": 4.21, "percent_on_the_guest": 1}}}}}, "structure": {"host": {"relaxed_in": "r²SCAN+rVV10", "relaxed_by": "our DFT code", "cell": {"a": 6.458}, "sites": [["Mg", "3c", 0, 0.5, 0.5], ["Cd", "1a", 0, 0, 0], ["Te", "4e", 0.2529, 0.2529, 0.2529]], "starting_structure": "an ordered model of a disordered alloy, made by putting other elements into a structure from the Materials Project or the Crystallography Open Database and relaxing it with the learned potential PET-OMat"}, "defect_in_r²SCAN+rVV10": {"supercell_vectors_Å": [[6.458, -6.458, 6.458], [6.458, -6.458, -6.458], [6.458, 12.917, 0.0]], "the_16_nearest_atoms_from_the_guest_by_charge_Å": {"0": [["Mg", -1.62, 1.62, -1.69], ["Mg", 1.69, 1.62, 1.63], ["Mg", -1.62, -1.69, 1.63], ["Cd", 1.78, -1.77, -1.77], ["Te", 0.05, 3.29, -0.04], ["Te", -3.29, -0.05, -0.04], ["Te", 0.04, -0.04, 3.3], ["Te", 0.04, -0.04, -3.35], ["Te", 0.04, -3.35, -0.03], ["Te", 3.35, -0.03, -0.04], ["Mg", -1.54, 4.84, 1.58], ["Mg", -4.85, 1.53, 1.58], ["Te", -3.07, 3.07, 3.09], ["Mg", -1.55, 1.56, 4.87], ["Mg", 1.66, 1.59, -4.88], ["Mg", -1.59, -1.66, -4.89]]}}}, "notes": {"on all the methods": ["Charges from +2 to −2 were calculated, in a supercell of 48 atoms whose images lie 11.2 Å apart. There, at one mean-value k-point, away from Γ, VASP relaxed 76 defect structures with PBEsol, and then, with r²SCAN+rVV10, the best at each charge that the defect held. A relaxation stops, often at its first step in the second functional, once it is predicted to gain under 4 meV more in the first or 8 meV in the second (16 after its first step), and that gain is counted. One that runs out of steps may have up to 50 meV left. The size correction (after Kumagai and Oba) uses a static permittivity of 7.9. Of the structures in PBEsol, 48 began from random places, at charges of 0 and −1. An earlier best structure at each such charge was also relaxed further in PBEsol, towards a tolerance of 0.2 meV. Where PBEsol left other forms near the best there, the lowest few were relaxed in r²SCAN+rVV10 too. Last, four in PBEsol began from the best structure of a nearby charge. That stage found no clearly lower state that is counted.", "Only its likeliest places and some random ones were calculated, so a lower one may have been missed.", "A guest that takes a host atom's site, and leaves that atom between the others, can count as this defect too, but the search often misses such forms. The values aren't compared with those of the two as separate defects, which may cost less.", "Only the nearest neighbours are listed, so longer bonds may be left out.", "Every value leaves out spin–orbit coupling, which in r²SCAN+rVV10 narrows the host's gap by 0.26 eV (11%).", "The host was relaxed with its symmetry kept. On a coarser k-mesh that both codes took, VASP's gap with the supercell's PAW files differs from our DFT code's in HSE06 by −0.081 eV (−3.0%), and in DD-RSH-CAM by −0.085 eV (−2.5%). The conduction-band bottom is set by our DFT code's gap, so depths below it from VASP's cells would change by as much against VASP's own.", "DD-RSH-CAM's share of exact exchange comes from the electronic permittivity in r²SCAN, and wasn't made self-consistent. Fitted to the screening in the random-phase approximation on r²SCAN's bands, its inverse range is 1.11 Å⁻¹.", "The search can still miss a lower structure. In 91 settled defects of a random sample, twelve further random starting structures at each charge that they held lowered the least energy at some Fermi level by over 0.1 eV in 11, in r²SCAN's first supercell. The median of those falls was 0.4 eV (17% of the gap), and the largest 1.9 eV. Counting unstable charges too, 27 of 424 states fell by over 0.1 eV. This record's search had one more round than was tested there, and how often that still misses a structure wasn't measured.", "To scale any error here, 0.1 eV is 3.6% of this crystal's gap in HSE06. The tests and other runs of ours that the methods' notes cite mostly used earlier builds of the programs."], "on r²SCAN+rVV10": ["Aligned by the mean electrostatic potential, HSE06's valence-band top lies 0.29 eV below r²SCAN+rVV10's, and its conduction-band bottom 0.06 eV above r²SCAN+rVV10's, whose gap is 2.40 eV with the supercell's settings. Unless it is said below, a deep level stays put while those edges move, so its depth changes by that edge's shift.", "With r²SCAN+rVV10, VASP also relaxed the states that are stable or nearly so in a larger supercell, of 96 atoms whose images lie 15.8 Å apart, and corrected them likewise. That changed their energies by 0.00 eV at 0. The results include those changes, while the structures are the first cell's. Any other charge takes the change of the nearest one that was repeated. Counting from the valence-band top, the first cell alone gave no level in the gap.", "The defect is neutral at every Fermi level, with no level in the gap. No negative state was found to be stable in the gap (though the crossing (0/−1) lies only 0.49 eV inside the conduction band).", "At a charge of 0, it has 3 Mg at 2.85 Å, 1 Cd at 3.07 Å and 6 Te at 3.29 to 3.35 Å.", "At a charge of −2 it or the atoms near it can rearrange, but the best such structure that was found misses being stable by 0.63 eV where it comes nearest: it has 3 Mg at 3.02 to 3.13 Å, 1 Cd at 3.30 Å and 6 Te at 3.32 to 3.60 Å, and one Cd atom has moved 2.0 Å off its site.", "HSE06 often makes so wide a gap too narrow, by a few tenths of an eV or, in the widest, by over 2 eV, so levels may lie further from one edge or both than is given, and one just inside the true gap may be missed. The edges' error also passes into the formation energies of charged states, and of those with a shallow or localised carrier.", "The chemical potentials rest on energies at 0 K in r²SCAN+rVV10, by our DFT code, of the elements, the host and any competing phases, each relaxed within its symmetry and searched for lower magnetic states in small cells. Those phases were picked from lists of known and predicted crystals by earlier calculations and learned potentials' estimates, so one may have been missed. Unmeasured cells that seem to be only the host with a little of the guest weren't counted."], "on HSE06": ["Our DFT code then relaxed the perfect cell and three of the defect's structures in HSE06, on the same lattice but without dispersion forces. The perfect cell's atoms hardly moved. The valence-band top and the gap of 2.75 eV are HSE06's by our DFT code for the crystal's own cell, whose atoms were relaxed likewise, but on a k-mesh and with its symmetry kept. That hardly changed the gap.", "At each structure's end our DFT code searched for a lower electronic state, with the net spin free. The atoms were held in that search, so it can miss a state that is lower only once they have moved. For the states that count it found none more than 0.03 eV lower.", "With r²SCAN+rVV10, VASP also relaxed the states that are stable or nearly so in a larger supercell, of 96 atoms whose images lie 15.8 Å apart, and corrected them likewise. That changed their energies by 0.00 eV at 0. HSE06 wasn't run in that cell, and its energies at those charges are given the same changes. Any other charge takes the change of the nearest one that was repeated.", "The defect is neutral at every Fermi level, with no level found in the gap. No positive state was found to be stable in the gap. No negative state was found to be stable in the gap.", "Counting from the valence-band top, the study from r²SCAN+rVV10's energies, in the same gap, has no level in the gap.", "At a charge of 0, it has 3 Mg at 2.85 Å, 1 Cd at 3.07 Å and 6 Te at 3.29 to 3.35 Å.", "At a charge of −2 it can rearrange, but the best such structure that was found misses being stable by 0.67 eV where it comes nearest: it has 3 Mg at 3.02 to 3.12 Å, 1 Cd at 3.30 Å and 6 Te at 3.32 to 3.59 Å, and one Cd atom has moved 2.0 Å off its site.", "The defect's own relaxation in HSE06 gained 0.00 eV at 0, 0.01 eV at −1 and 0.01 eV at −2.", "HSE06 often makes so wide a gap too narrow, by a few tenths of an eV or, in the widest, by over 2 eV, so levels may lie further from one edge or both than is given, and one just inside the true gap may be missed."], "on DD-RSH-CAM": ["Our DFT code then relaxed the perfect cell and three of the defect's structures in DD-RSH-CAM, on the same lattice but without dispersion forces. The perfect cell's atoms moved by up to 0.01 Å, which gained 0.00 eV, and the defect's structures were given the same moves beforehand. The valence-band top and the gap of 3.36 eV are DD-RSH-CAM's by our DFT code for the crystal's own cell, whose atoms were relaxed likewise, but on a k-mesh and with its symmetry kept. That narrowed the gap by 0.01 eV. DD-RSH-CAM's share of exact exchange falls from 100% at short range to 18% at long range, which is the inverse of the crystal's electronic permittivity, and is half way between at 0.4 Å.", "At each structure's end our DFT code searched for a lower electronic state, with the net spin free. The atoms were held in that search, so it can miss a state that is lower only once they have moved. For the states that count it found none more than 0.03 eV lower.", "With r²SCAN+rVV10, VASP also relaxed the states that are stable or nearly so in a larger supercell, of 96 atoms whose images lie 15.8 Å apart, and corrected them likewise. That changed their energies by 0.00 eV at 0. DD-RSH-CAM wasn't run in that cell, and its energies at those charges are given the same changes. Any other charge takes the change of the nearest one that was repeated.", "The defect is neutral at every Fermi level, with no level found in the gap. No positive state was found to be stable in the gap. No negative state was found to be stable in the gap (though the crossing (0/−2) lies only 0.14 eV inside the conduction band).", "Counting from the valence-band top, the study from r²SCAN+rVV10's energies, in HSE06's gap of 2.8 eV, has no level in the gap.", "At a charge of 0, it has 3 Mg at 2.85 Å, 1 Cd at 3.07 Å and 6 Te at 3.29 to 3.36 Å.", "At a charge of −2 it can rearrange, but the best such structure that was found misses being stable by 0.28 eV where it comes nearest: it has 3 Mg at 3.02 to 3.11 Å, 1 Cd at 3.28 Å and 6 Te at 3.32 to 3.58 Å, and one Cd atom has moved 1.9 Å off its site.", "The defect's own relaxation in DD-RSH-CAM gained 0.00 eV at 0, 0.01 eV at −1 and 0.01 eV at −2."]}, "run_times": ["HSE06 single point, with a search for lower states, in our DFT code (48 atoms): 219 s on 8 vCPUs (AMD EPYC).", "HSE06 relaxation, with a search for lower states, in our DFT code, 4 runs (48 to 49 atoms): 130 to 483 s each on 8 vCPUs (AMD EPYC, Intel Xeon).", "HSE06 band edges of the host in our DFT code, 2 runs (8 atoms): 9 to 11 s each on 16 vCPUs (AMD EPYC).", "HSE06 relaxation of the host's own cell in our DFT code (8 atoms): 12 s on 8 vCPUs (Intel Xeon).", "DD-RSH-CAM single point, with a search for lower states, in our DFT code (48 atoms): 329 s on 8 vCPUs (AMD EPYC).", "DD-RSH-CAM relaxation, with a search for lower states, in our DFT code, 4 runs (48 to 49 atoms): 253 to 1,693 s each on 8 vCPUs (AMD EPYC, Intel Xeon).", "DD-RSH-CAM band edges of the host in our DFT code, 2 runs (8 atoms): 10 to 13 s each on 16 vCPUs (AMD EPYC).", "DD-RSH-CAM relaxation of the host's own cell in our DFT code (8 atoms): 51 s on 8 vCPUs (Intel Xeon).", "HSE06 single point of a reference in our DFT code (1 atoms): 5 s on 8 vCPUs (AMD EPYC).", "r²SCAN+rVV10 single point, with a search for lower states, in our DFT code, 2 runs (48 to 49 atoms): 76 to 113 s each on 8 vCPUs (Intel Xeon).", "r²SCAN+rVV10 single point of a reference in our DFT code (1 atoms): 11 s on 8 vCPUs (Intel Xeon)."]}